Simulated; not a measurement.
{"formula": "Ga2O3", "space_group": "Pbcn", "property": "point defect", "of": {"defect": "O vacancy", "site": ["O", "4c", 0, 0.9525, 0.25]}, "method": {"name": "DD-RSH-CAM supercell at one k-point, with the atoms held where r²SCAN left them after a search in PBEsol, and corrected for its size", "program": "VASP 6.6.1, with our DFT code for the band gap and the permittivities, and pydefect 0.10.1 for the correction", "known_error": "Seven anion vacancies' levels were 0.2 eV from measured ones on average."}, "notes": ["In our tests on nine oxides of Zn, Cd or main-group metals, DD-RSH-CAM's gap was always wider than the measured one, by 0.7 eV on average. So this gap may be too wide, and levels may lie nearer one edge or both than is given.", "The remaining notes are on the crystal's structure and ground state.", "The gap in r²SCAN is typically 20 to 30% too narrow, by our tests."], "caution": "Some of these results are doubtful; see the notes after them.", "values": {"host_band_gap_eV": 5.45, "stable_charges": null, "transition_levels": [{"charges": "+2/0", "above_valence_band_eV": null, "below_conduction_band_eV": null}]}, "structure": {"cell": {"a": 7.351, "b": 4.996, "c": 5.11}, "sites": [["Ga", "8d", 0.1138, 0.2473, 0.0286], ["O", "4c", 0, 0.9525, 0.25], ["O", "8d", 0.1538, 0.3925, 0.3971]], "relaxed_in": "r²SCAN", "starting_structure": "a calculated one from the Materials Cloud three-dimensional crystals database, as copied in the data set Massive Atomic Diversity"}, "ground_state": {"method": "r²SCAN", "program": "our DFT code", "energy_above_hull_meV_per_atom": 77, "magnetic_order": "none"}, "notes_on_the_results": {"notes": ["Charges from +2 to 0 were calculated, in a supercell of 80 atoms whose images lie 10.0 Å apart. There, at one mean-value k-point, away from Γ, VASP relaxed seven defect structures with PBEsol, and then, with r²SCAN, the best at each charge that the defect held. A relaxation stops, often at its first step in the second functional, once it is predicted to gain under 4 meV more in the first or 8 meV in the second, and that gain is counted. One that runs out of steps may have up to 50 meV left. The size correction (after Kumagai and Oba) uses a static permittivity of 13.2 to 19.3 by axis. Of two sites it is on the one that is lowest at a charge of +2, by 0.69 eV in PBEsol. Its other charges were started only there, and on another site its levels may differ.", "VASP then ran DD-RSH-CAM on two of the defect's structures and on the perfect cell, with the atoms held. Those are the states that were stable in r²SCAN or might become so, and the hybrid hasn't tested any other charge. The valence-band top is the perfect cell's highest level, moved by r²SCAN's step from its k-point to the true top, and the gap of 5.4 eV is DD-RSH-CAM's by our DFT code. DD-RSH-CAM's share of exact exchange falls from 100% at short range to 24% at long range, which is the inverse of the crystal's electronic permittivity, and is half way between at 0.3 Å.", "As the Fermi level rises through the gap, the defect's charge seems to go from +2 to 0. (+2/0) isn't settled: at a charge of +1, the search for a trapped electron found only one that has at most a quarter of its orbital on any one atom, and whose depth this method can't give. Whatever that state's energy, the charges +2 and 0 cross 4.60 eV above the valence-band top and 0.85 eV below the conduction-band bottom. The charge of 0 may not be stable at all, since the state at a charge of +1 may lie lower. No negative state was found to be stable in the gap.", "Counting from the valence-band top, the study from r²SCAN's energies, in HSE06's gap of 4.3 eV, has (+2/0) unsettled at 3.65 eV. Not all of that study's levels are settled.", "At a charge of +2, its 4 nearest Ga (at first 1.93 to 2.04 Å away) move about 0.2 Å outwards. At a charge of 0, its 4 nearest Ga (at first 1.93 to 2.04 Å away) move by up to 0.1 Å outwards and 0.3 Å inwards.", "No run was made at a negative charge, since the search stops where PBEsol shows no level of the defect's own for more electrons, so such a state isn't ruled out.", "The remaining notes are on the crystal's structure and ground state.", "The crystal lies 77 meV per atom above another structure of this formula, a measured one (COD 2004987) in space group C2/m."]}, "run_times": {"this_property": ["Our DFT code, r²SCAN DFPT permittivity and Born charges with their ground state (20 atoms, 75 k-points, further k-points of its own for the field's response): 19 s on 16 vCPUs (AMD EPYC).", "Our DFT code, RPA@r²SCAN dielectric matrix at one q-point with its ground state (20 atoms, 4 k-points, 783 empty bands, 150 eV screening cutoff): 21 s on 16 vCPUs (AMD EPYC).", "Our DFT code, DD-RSH-CAM single point (20 atoms, 36 k-points): 53 s on 16 vCPUs (Intel Xeon Platinum 8375C).", "Our DFT code, DD-RSH-CAM's screened stand-in single point with band energies (20 atoms, 36 k-points, bands at 4 k-points): 62 s on 16 vCPUs (AMD EPYC).", "Our DFT code, r²SCAN single point (20 atoms, 75 k-points): 8 s on 4 vCPUs (AMD EPYC).", "Our DFT code, HSE06 single point with band energies (20 atoms, 36 k-points, bands at 4 k-points): 67 s on 16 vCPUs (AMD EPYC).", "Our DFT code, r²SCAN single point with band energies (20 atoms, 96 k-points, bands at 4 k-points): 11 s on 4 vCPUs (AMD EPYC).", "Our DFT code, r²SCAN DFPT Γ-point phonons, permittivity and Born charges with their ground state (20 atoms, 75 k-points, further k-points of its own for the field's response): 37 s on 16 vCPUs (AMD EPYC).", "pydefect, finite-size charge corrections, 14 runs: 2 to 3 s each on 4 vCPUs (AMD EPYC), summing to 31 s.", "Its runs, timed or not, include those on the perfect crystal, and the semilocal search for the defect's structures."]}}